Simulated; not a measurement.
{"step": "CH3C(C)CH3* → CH3C(C)CH2* + H*", "face": "Ir(111)", "about": "Part of a network of reactions for the thermal atomic layer deposition of Ir on itself. The slab was cut from the crystal at rev-vdW-DF2's lattice (a = 3.859 Å), and is 11.1 Å thick, with its lowest 67% of atoms held. In rev-vdW-DF2's tests of this slab with Cl, CO and an adatom, a finer k-mesh than the energies' moved an energy of adsorption by up to 0.02 eV (1.0%), a wider cell (where the site was the same) by 0.05 eV (2.3%), and more held layers by 0.06 eV (2.9%), where the percentages are of those energies' mean size.", "method": "Plane-wave PAW DFT in our DFT code. rev-vdW-DF2 made the structures and vibrations, from starts that learned potentials proposed, and r²SCAN+rVV10, optB88-vdW and RPBE are single points on those structures. optB88-vdW is close kin to rev-vdW-DF2, so their agreement shows little, and RPBE has no dispersion, so it binds large fragments too weakly. A star marks what is adsorbed. Each fragment is alone in its cell on a clean face, where a film that grows is crowded and rough. Energies are electronic, with no zero-point energy unless they say so. The slab is Ir96, with its lowest 64 atoms held, in a cell of 1.03 nm² by 30 Å, with a dipole correction. Its k-mesh is 2×2 shifted for structures and 3×3 shifted for energies, which are extrapolated from a Gaussian smearing of 0.2 eV. Each energy had a search for lower electronic states. rev-vdW-DF2's also tested for a magnet, and the other methods have spin only where it found one. Wavenumbers are with the slab held still, so by the reduced mass the stretch of a bond to one of its atoms is too low, by up to about half where that atom is much the lighter. Reactants and products are each at their lowest found, and apart, from runs that aren't among those timed here. Atoms count as bonded within 1.22 times the sum of their covalent radii plus 0.1 Å, and hollows of different stacking aren't told apart.", "search": "The learned potential PET-MAD began 18 scans and 40 guesses with the bonds half made, and refined the lowest, which it also tried at 24 other places. Another learned potential climbed from 32 copies of the lowest tops. DFT tried 2 of the lowest paths, and a lower one may exist. Moves between sites and conformers are taken to be faster than the step. One calculator jumped between all these structures, which is the likely cause of any warning on its trajectory's energy.", "known_errors": ["Against 15 barriers of small molecules on Ru, Rh, Ir and NiAl, derived from measurements (three are those of functionals that match molecular beams, one of them RPBE), the mean absolute error was 0.41 eV (46% of the mean size) in rev-vdW-DF2, 0.50 (55%) in r²SCAN+rVV10, 0.35 (39%) in optB88-vdW and 0.16 (18%) in RPBE. On average rev-vdW-DF2 put the 7 from the gas 0.56 eV (77%) too low, the 5 splittings on the surface 0.29 eV (31%) too low and the 3 recombinations 0.28 eV (22%) too high. In rev-vdW-DF2, 29 differences between them of over 0.2 eV (0.87 on average) were 58% off, and 86% had the right sign. So rev-vdW-DF2 missed our pass mark (0.2 eV and 25%, with differences under 50% off and 85% right in sign). RPBE met it. Trends between faces are barely tested. No measured case had a halogen, a precursor or a large ligand, or was on Mo or a silicide.", "A random 162 steps were searched again on PET-MAD alone, about three times as hard and from another seed. In rev-vdW-DF2 its top was over 0.1 eV lower (about 14% of a typical barrier) in 24, and that much higher in 11. Only 10 of the lower ones were converged saddles that lead to the products, and those were at most 0.5 eV lower.", "As a test of the program alone, VASP made r²SCAN+rVV10 single points on the same structures for 1099 steps of smaller fragments without spin. Its barriers differed from our DFT code's by a mean 0.004 eV (0.6% of their mean size), and by at most 0.03."], "outcome": "The top is a saddle that was converged on DFT's forces, with a negative curvature along its mode. DFT relaxations from its two sides gave the structures before and after it. Those could stop at 0.05 eV/Å, so either may be a shelf and no true minimum.", "top_above_the_reactants_eV": {"rev-vdW-DF2": 0.75, "r²SCAN+rVV10": 0.71, "optB88-vdW": 0.85, "RPBE": 0.89, "range": "0.18 eV, 23% of their mean size (0.14 eV without RPBE)"}, "reaction_energy_eV": {"rev-vdW-DF2": -0.01, "r²SCAN+rVV10": -0.07, "optB88-vdW": 0.05, "RPBE": 0.14, "range": "0.21 eV, of values near zero (0.12 eV without RPBE)", "signs": "differ"}, "rates": {"about": "By transition-state theory, at kT/h over the highest in free energy of the top and the two sides, with no tunnelling, diffusion or count of equivalent paths. Where two fragments meet, a constant is per site, and is to be multiplied by both coverages. The adsorbate's atoms vibrate harmonically on a rigid slab, with imaginary modes and those under 50 cm⁻¹ raised to that, which understates the entropy of what is loosely bound.", "°C": [200, 300, 400], "forward": {"rev-vdW-DF2_zero_point_change_to_the_top_eV": -0.13, "rev-vdW-DF2_prefactor_over_the_top_at_300_°C_per_s": "3.0e+12", "log10_rate_constant_per_s": {"rev-vdW-DF2": [5.8, 7.0, 7.9], "r²SCAN+rVV10": [6.2, 7.3, 8.1], "optB88-vdW": [4.7, 6.1, 7.1], "RPBE": [4.3, 5.7, 6.8], "range": [1.9, 1.6, 1.3], "range_without_RPBE": [1.5, 1.2, 1.0]}}, "backward": {"rev-vdW-DF2_zero_point_change_to_the_top_eV": -0.01, "rev-vdW-DF2_prefactor_over_the_top_at_300_°C_per_s": "8.2e+12", "log10_rate_constant_per_s": {"rev-vdW-DF2": [4.9, 6.3, 7.3], "r²SCAN+rVV10": [4.7, 6.2, 7.2], "optB88-vdW": [4.5, 6.0, 7.0], "RPBE": [5.0, 6.4, 7.4], "range": [0.5, 0.4, 0.4], "range_without_RPBE": [0.4, 0.3, 0.3]}}}, "in_rev-vdW-DF2": {"apart": {"CH3C(C)CH3*": "C to 3 Ir; C to 1 Ir", "CH3C(C)CH2*": "C to 3 Ir; C to 1 Ir (×2)", "H*": "H to 1 Ir"}, "along_the_path": {"before": {"eV_against_the_top_on_the_structures_mesh": -0.76, "parting_C3–H6_Å": 1.1, "bonded": "C to 3 Ir; C to 1 Ir"}, "top": {"eV_against_the_top_on_the_structures_mesh": 0.0, "parting_C3–H6_Å": 1.47, "bonded": "C to 3 Ir; C to 1 Ir (×2); H to 1 Ir"}, "after": {"eV_against_the_top_on_the_structures_mesh": -0.63, "parting_C3–H6_Å": 2.65, "bonded": "C to 3 Ir; C to 1 Ir (×2); H to 3 Ir"}}, "at_the_top": {"bonds_to_the_slab_Å": {"C1–Ir(s)": [1.99, 2.02, 2.09], "C2–Ir(s)": [2.2], "C3–Ir(s)": [2.35], "H6–Ir(s)": [1.64]}, "own_bonds_Å": {"C1–C2": 1.44, "C2–C3": 1.51, "C2–C7": 1.51}, "bader_charge_e": -0.25, "bader_charges_e": {"C1": -0.39, "C2": -0.02, "C3": -0.09, "C7": 0.04}, "work_function_eV": {"clean": 5.75, "with_it": 4.83}, "d_band_centre_of_the_bonded_atoms_when_clean_eV": -2.13, "largest_move_of_a_slab_atom_Å": 0.19, "wavenumbers_cm-1": "726i 138 143 208 231 262 305 372 398 527 582 629 778 836 967 998 1096 1135 1167 1301 1350 1389 1420 1425 2040 2918 2935 2985 3019 3031", "structure_Å": "C1 0.00 0.00 1.26; C2 1.12 -0.27 2.12; C3 2.06 0.89 2.37; H4 2.80 0.60 3.14; H5 1.55 1.81 2.68; H6 3.29 1.35 1.72; C7 1.09 -1.35 3.17; H8 2.08 -1.81 3.29; H9 0.79 -0.92 4.14; H10 0.37 -2.14 2.90; Ir(s) -1.40 -0.91 0.13; Ir(s) 1.42 -0.94 0.04; Ir(s) -0.05 1.56 0.03; Ir(s) 2.72 1.46 0.19"}}, "run_times": ["a search for a fragment's poses with the learned potential PET-MAD (106 atoms): 735 s on 16 vCPUs (AMD EPYC).", "a search for a step's saddles with the learned potential PET-MAD (106 atoms): 1,265 s on 16 vCPUs (AMD EPYC).", "rev-vdW-DF2 search for a saddle and its ends in our DFT code, with the learned potential PET-MAD choosing the steps (106 atoms): 1,451 s on 16 vCPUs (AMD EPYC).", "rev-vdW-DF2 relaxation of a slab in our DFT code (96 atoms): 58 s on 16 vCPUs (AMD EPYC).", "rev-vdW-DF2 single point on a slab in our DFT code, with a search for lower electronic states, 3 runs (96 to 106 atoms): 37 to 750 s each on 16 vCPUs (AMD EPYC).", "r²SCAN+rVV10 single point on a slab in our DFT code, with a search for lower electronic states, 2 runs (96 to 106 atoms): 276 to 376 s each on 16 vCPUs (AMD EPYC).", "optB88-vdW single point on a slab in our DFT code, with a search for lower electronic states, 2 runs (96 to 106 atoms): 70 to 156 s each on 16 vCPUs (AMD EPYC).", "RPBE single point on a slab in our DFT code, with a search for lower electronic states, 2 runs (96 to 106 atoms): 52 to 120 s each on 16 vCPUs (AMD EPYC).", "searches for saddles and their ends with a learned potential, and not DFT (106 atoms): 24 s on one shared H100.", "rev-vdW-DF2 force constants of an adsorbate by finite differences in our DFT code, 2 runs (106 atoms): 1,130 to 1,162 s each on 16 vCPUs (AMD EPYC)."]}